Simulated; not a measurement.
{"series": "Monolayers with Ru on the site of a cation", "what_changes": "the host", "about": "These values are gathered from the members' own records, and the series may have further members that aren't given here. A pair of members is compared in the methods that have both. The methods disagree on it if two put it in opposite orders, each by more than any stated margin, and it's otherwise too close to tell if one is within that margin. Signs are counted likewise. A percentage is null where the mean size is within the margin. Agreement between methods doesn't show that they're right.", "quantities": [{"quantity": "the neutral defect's formation energy, with every element from its own phase, in eV", "methods_and_checks": ["Plane-wave DFT, of single defects or pairs in free-standing monolayers, in cells of 72 to 252 sites at Γ, with no spin–orbit coupling. Each charge's lowest shape and spin was searched for, and charged cells are corrected to a lone defect. HSE06, r²SCAN+rVV10 and rev-vdW-DF2 are relaxed on their own lattices. The screened hybrid, whose exact exchange follows the sheet's screening, is a single point on HSE06's structure. X_Y is X on a site of Y, v a vacancy, ad an adatom and i an interstitial. The levels missed their lab check, by about 15% of the gap against 12 that were measured on substrates, and ordered those no better than chance. HSE06's type of doping was right in 24 of 26 cases. No formation energy was checked against a measurement."], "members": [{"member": "Ru_Mo in MoS₂", "note": "Its reservoir is a metal that HSE06 suits poorly.", "HSE06": 2.83, "r²SCAN+rVV10": 3.01, "rev-vdW-DF2": 2.93}, {"member": "Ru_W in WS₂", "note": "Its reservoir is a metal that HSE06 suits poorly.", "HSE06": 2.75, "r²SCAN+rVV10": 2.91, "rev-vdW-DF2": 2.85}, {"member": "Ru_W in WSe₂", "note": "Its reservoir is a metal that HSE06 suits poorly.", "HSE06": 1.83, "r²SCAN+rVV10": 2.01, "rev-vdW-DF2": 1.98}, {"member": "Ru_Mo in MoSe₂", "note": "Its reservoir is a metal that HSE06 suits poorly.", "HSE06": 2.1, "r²SCAN+rVV10": 2.33, "rev-vdW-DF2": 2.26}, {"member": "Ru_Mo in MoTe₂", "note": "Its reservoir is a metal that HSE06 suits poorly.", "HSE06": 0.87, "r²SCAN+rVV10": 1.16, "rev-vdW-DF2": 1.15}, {"member": "Ru_B in h-BN", "note": "Its reservoir is a metal that HSE06 suits poorly. The defect bends or strains the whole cell, so its energies depend on the cell's size, and a substrate would change them.", "HSE06": 7.29, "r²SCAN+rVV10": 7.87, "rev-vdW-DF2": 7.81}, {"member": "Ru_In in InSe", "note": "Its reservoir is a metal that HSE06 suits poorly.", "HSE06": 2.61, "r²SCAN+rVV10": 3.08, "rev-vdW-DF2": 2.93}, {"member": "Ru_Hf in HfS₂", "note": "Its reservoir is a metal that HSE06 suits poorly.", "HSE06": 4.97, "r²SCAN+rVV10": 5.27, "rev-vdW-DF2": 5.02}, {"member": "Ru_Zr in ZrS₂", "note": "Its reservoir is a metal that HSE06 suits poorly.", "HSE06": 5.04, "r²SCAN+rVV10": 5.38, "rev-vdW-DF2": 5.11}, {"member": "Ru_Hf in HfSe₂", "note": "Its reservoir is a metal that HSE06 suits poorly. In rev-vdW-DF2 a carrier spreads over the cell, unlike in HSE06.", "HSE06": 4.36, "r²SCAN+rVV10": 4.63, "rev-vdW-DF2": 4.01}, {"member": "Ru_Zr in ZrSe₂", "note": "Its reservoir is a metal that HSE06 suits poorly. In rev-vdW-DF2 a carrier spreads over the cell, unlike in HSE06.", "HSE06": 4.49, "r²SCAN+rVV10": 4.82, "rev-vdW-DF2": 4.23}, {"member": "Ru_Pt in PtSe₂", "note": "Its reservoir is a metal that HSE06 suits poorly.", "HSE06": 1.18, "r²SCAN+rVV10": 1.22, "rev-vdW-DF2": 1.38}, {"member": "Ru_Pt in PtS₂", "note": "Its reservoir is a metal that HSE06 suits poorly.", "HSE06": 0.94, "r²SCAN+rVV10": 1.01, "rev-vdW-DF2": 1.18}, {"member": "Ru_Sn in SnS₂", "note": "Its reservoir is a metal that HSE06 suits poorly.", "HSE06": 0.52, "r²SCAN+rVV10": 0.89, "rev-vdW-DF2": 0.78}, {"member": "Ru_Pd in PdSe₂", "note": "Its reservoir is a metal that HSE06 suits poorly.", "HSE06": 1.49, "r²SCAN+rVV10": 1.72, "rev-vdW-DF2": 2.03}, {"member": "Ru_Mo in MoSSe", "note": "Its reservoir is a metal that HSE06 suits poorly.", "HSE06": 2.44, "r²SCAN+rVV10": 2.65, "rev-vdW-DF2": 2.57}, {"member": "Ru_W in WSSe", "note": "Its reservoir is a metal that HSE06 suits poorly.", "HSE06": 2.27, "r²SCAN+rVV10": 2.43, "rev-vdW-DF2": 2.39}, {"member": "Ru_W in WTe₂", "note": "Its reservoir is a metal that HSE06 suits poorly.", "HSE06": 0.31, "r²SCAN+rVV10": 0.52, "rev-vdW-DF2": 0.6}, {"member": "Ru_Pd in PdS₂", "note": "Its reservoir is a metal that HSE06 suits poorly.", "HSE06": 1.19, "r²SCAN+rVV10": 1.41, "rev-vdW-DF2": 1.69}], "agreement": {"margin": 0.1, "all methods": {"on_each_member's_sign": {"agree": 19, "disagree": 0}, "on_each_pair's_order": {"agree": 162, "disagree": 1, "too_close_to_tell": 8}}, "r²SCAN+rVV10 against HSE06": {"on_each_member's_sign": {"agree": 19, "disagree": 0}, "on_each_pair's_order": {"agree": 163, "disagree": 1, "too_close_to_tell": 7}, "mean_difference": 0.255, "mean_absolute_difference_as_percent_of_the_mean_size": 9.8, "mean_absolute_difference_in_changes_between_members_as_percent_of_their_mean_size": 6.9}, "rev-vdW-DF2 against HSE06": {"on_each_member's_sign": {"agree": 19, "disagree": 0}, "on_each_pair's_order": {"agree": 164, "disagree": 0, "too_close_to_tell": 7}, "mean_difference": 0.18, "mean_absolute_difference_as_percent_of_the_mean_size": 9.4, "mean_absolute_difference_in_changes_between_members_as_percent_of_their_mean_size": 12.0}}}, {"quantity": "the (+1/0) level, in eV above the middle of each method's own gap", "methods_and_checks": ["Plane-wave DFT, of single defects or pairs in free-standing monolayers, in cells of 72 to 252 sites at Γ, with no spin–orbit coupling. Each charge's lowest shape and spin was searched for, and charged cells are corrected to a lone defect. HSE06, r²SCAN+rVV10 and rev-vdW-DF2 are relaxed on their own lattices. The screened hybrid, whose exact exchange follows the sheet's screening, is a single point on HSE06's structure. X_Y is X on a site of Y, v a vacancy, ad an adatom and i an interstitial. The levels missed their lab check, by about 15% of the gap against 12 that were measured on substrates, and ordered those no better than chance. HSE06's type of doping was right in 24 of 26 cases. No formation energy was checked against a measurement."], "members": [{"member": "Ru_Mo in MoS₂", "note": "HSE06's gap is 2.22 eV.", "HSE06": -0.21, "screened hybrid": -0.12, "r²SCAN+rVV10": -0.15, "rev-vdW-DF2": -0.2}, {"member": "Ru_W in WS₂", "note": "HSE06's gap is 2.36 eV.", "HSE06": -0.36, "screened hybrid": -0.29, "r²SCAN+rVV10": -0.28, "rev-vdW-DF2": -0.34}, {"member": "Ru_W in WSe₂", "note": "HSE06's gap is 2.08 eV.", "HSE06": -0.41, "screened hybrid": -0.34, "r²SCAN+rVV10": -0.33, "rev-vdW-DF2": -0.38}, {"member": "Ru_Mo in MoSe₂", "note": "HSE06's gap is 1.98 eV.", "HSE06": -0.27, "screened hybrid": -0.18, "r²SCAN+rVV10": -0.18, "rev-vdW-DF2": -0.26}, {"member": "Ru_Mo in MoTe₂", "note": "HSE06's gap is 1.57 eV.", "HSE06": -0.28, "screened hybrid": -0.2, "r²SCAN+rVV10": -0.22, "rev-vdW-DF2": -0.27}, {"member": "Ru_B in h-BN", "note": "HSE06's gap is 5.67 eV.", "HSE06": -2.36, "screened hybrid": -2.18, "r²SCAN+rVV10": -2.38, "rev-vdW-DF2": -2.12}, {"member": "Ru_In in InSe", "note": "HSE06's gap is 2.27 eV.", "HSE06": -0.59, "screened hybrid": -0.65, "r²SCAN+rVV10": -0.56, "rev-vdW-DF2": -0.25}, {"member": "Ru_Hf in HfS₂", "note": "HSE06's gap is 2.18 eV.", "HSE06": -1.02, "screened hybrid": -0.95, "r²SCAN+rVV10": -0.82, "rev-vdW-DF2": -0.74}, {"member": "Ru_Zr in ZrS₂", "note": "HSE06's gap is 2.05 eV.", "HSE06": -0.8, "screened hybrid": -0.72, "r²SCAN+rVV10": -0.6, "rev-vdW-DF2": -0.57}, {"member": "Ru_Hf in HfSe₂", "note": "No such level was found in or near the gap."}, {"member": "Ru_Zr in ZrSe₂", "note": "No such level was found in or near the gap."}, {"member": "Ru_Pt in PtSe₂", "note": "HSE06's gap is 1.98 eV. At the charge +1, r²SCAN+rVV10 has another shape or spin than HSE06, and rev-vdW-DF2 starts from that.", "HSE06": -1.09, "screened hybrid": -0.96, "r²SCAN+rVV10": -0.86, "rev-vdW-DF2": -0.76}, {"member": "Ru_Pt in PtS₂", "note": "HSE06's gap is 2.69 eV.", "HSE06": -1.27, "screened hybrid": -1.08, "r²SCAN+rVV10": -0.95, "rev-vdW-DF2": -0.85}, {"member": "Ru_Sn in SnS₂", "note": "HSE06's gap is 2.52 eV. At the charge +1, r²SCAN+rVV10 has another shape or spin than HSE06, and rev-vdW-DF2 starts from that.", "HSE06": -0.49, "screened hybrid": -0.72, "r²SCAN+rVV10": -0.9, "rev-vdW-DF2": -0.75}, {"member": "Ru_Pd in PdSe₂", "note": "HSE06's gap is 2.21 eV.", "HSE06": -1.3, "screened hybrid": -1.19, "r²SCAN+rVV10": -1.1, "rev-vdW-DF2": -0.97}, {"member": "Ru_Mo in MoSSe", "note": "HSE06's gap is 2.10 eV.", "HSE06": -0.21, "screened hybrid": -0.13, "r²SCAN+rVV10": -0.14, "rev-vdW-DF2": -0.2}, {"member": "Ru_W in WSSe", "note": "HSE06's gap is 2.24 eV.", "HSE06": -0.36, "screened hybrid": -0.29, "r²SCAN+rVV10": -0.28, "rev-vdW-DF2": -0.34}, {"member": "Ru_W in WTe₂", "note": "HSE06's gap is 1.53 eV.", "HSE06": -0.39, "screened hybrid": -0.32, "r²SCAN+rVV10": -0.31, "rev-vdW-DF2": -0.34}, {"member": "Ru_Pd in PdS₂", "note": "HSE06's gap is 2.19 eV.", "HSE06": -1.27, "screened hybrid": -1.14, "r²SCAN+rVV10": -1.07, "rev-vdW-DF2": -0.97}], "agreement": {"margin": 0.1, "all methods": {"on_each_member's_sign": {"agree": 17, "disagree": 0}, "on_each_pair's_order": {"agree": 97, "disagree": 2, "too_close_to_tell": 37}}, "screened hybrid against HSE06": {"on_each_member's_sign": {"agree": 17, "disagree": 0}, "on_each_pair's_order": {"agree": 111, "disagree": 0, "too_close_to_tell": 25}, "mean_difference": 0.0718, "mean_absolute_difference_as_percent_of_the_mean_size": 14.2, "mean_absolute_difference_in_changes_between_members_as_percent_of_their_mean_size": 14.3}, "r²SCAN+rVV10 against HSE06": {"on_each_member's_sign": {"agree": 17, "disagree": 0}, "on_each_pair's_order": {"agree": 106, "disagree": 1, "too_close_to_tell": 29}, "mean_difference": 0.0912, "mean_absolute_difference_as_percent_of_the_mean_size": 19.0, "mean_absolute_difference_in_changes_between_members_as_percent_of_their_mean_size": 24.7}, "rev-vdW-DF2 against HSE06": {"on_each_member's_sign": {"agree": 17, "disagree": 0}, "on_each_pair's_order": {"agree": 98, "disagree": 2, "too_close_to_tell": 36}, "mean_difference": 0.139, "mean_absolute_difference_as_percent_of_the_mean_size": 22.8, "mean_absolute_difference_in_changes_between_members_as_percent_of_their_mean_size": 33.2}}}, {"quantity": "the (0/-1) level, in eV above the middle of each method's own gap", "methods_and_checks": ["Plane-wave DFT, of single defects or pairs in free-standing monolayers, in cells of 72 to 252 sites at Γ, with no spin–orbit coupling. Each charge's lowest shape and spin was searched for, and charged cells are corrected to a lone defect. HSE06, r²SCAN+rVV10 and rev-vdW-DF2 are relaxed on their own lattices. The screened hybrid, whose exact exchange follows the sheet's screening, is a single point on HSE06's structure. X_Y is X on a site of Y, v a vacancy, ad an adatom and i an interstitial. The levels missed their lab check, by about 15% of the gap against 12 that were measured on substrates, and ordered those no better than chance. HSE06's type of doping was right in 24 of 26 cases. No formation energy was checked against a measurement."], "members": [{"member": "Ru_Mo in MoS₂", "note": "HSE06's gap is 2.22 eV.", "HSE06": 1.01, "screened hybrid": 1.03, "r²SCAN+rVV10": 0.95, "rev-vdW-DF2": 0.97}, {"member": "Ru_W in WS₂", "note": "HSE06's gap is 2.36 eV.", "HSE06": 0.99, "screened hybrid": 1.0, "r²SCAN+rVV10": 0.96, "rev-vdW-DF2": 0.95}, {"member": "Ru_W in WSe₂", "note": "HSE06's gap is 2.08 eV.", "HSE06": 0.78, "screened hybrid": 0.8, "r²SCAN+rVV10": 0.77, "rev-vdW-DF2": 0.77}, {"member": "Ru_Mo in MoSe₂", "note": "HSE06's gap is 1.98 eV.", "HSE06": 0.76, "screened hybrid": 0.81, "r²SCAN+rVV10": 0.78, "rev-vdW-DF2": 0.8}, {"member": "Ru_Mo in MoTe₂", "note": "HSE06's gap is 1.57 eV.", "HSE06": 0.37, "screened hybrid": 0.48, "r²SCAN+rVV10": 0.49, "rev-vdW-DF2": 0.58}, {"member": "Ru_B in h-BN", "note": "HSE06's gap is 5.67 eV.", "HSE06": 1.15, "screened hybrid": 1.4, "r²SCAN+rVV10": 0.97, "rev-vdW-DF2": 1.0}, {"member": "Ru_In in InSe", "note": "HSE06's gap is 2.27 eV.", "HSE06": 0.54, "screened hybrid": 0.53, "r²SCAN+rVV10": 0.58, "rev-vdW-DF2": 0.79}, {"member": "Ru_Hf in HfS₂", "note": "HSE06's gap is 2.18 eV.", "HSE06": -0.17, "screened hybrid": -0.15, "r²SCAN+rVV10": -0.12, "rev-vdW-DF2": -0.15}, {"member": "Ru_Zr in ZrS₂", "note": "HSE06's gap is 2.05 eV.", "HSE06": -0.03, "screened hybrid": 0.0, "r²SCAN+rVV10": 0.03, "rev-vdW-DF2": -0.06}, {"member": "Ru_Hf in HfSe₂", "note": "HSE06's gap is 1.36 eV. In rev-vdW-DF2 and r²SCAN+rVV10 with spin–orbit coupling a carrier spreads over the cell, unlike in HSE06.", "HSE06": -0.34, "screened hybrid": -0.3, "r²SCAN+rVV10": -0.26, "rev-vdW-DF2": -0.1}, {"member": "Ru_Zr in ZrSe₂", "note": "HSE06's gap is 1.21 eV. In rev-vdW-DF2 a carrier spreads over the cell, unlike in HSE06.", "HSE06": -0.24, "screened hybrid": -0.19, "r²SCAN+rVV10": -0.15, "rev-vdW-DF2": -0.06}, {"member": "Ru_Pt in PtSe₂", "note": "HSE06's gap is 1.98 eV.", "HSE06": -0.03, "screened hybrid": 0.14, "r²SCAN+rVV10": 0.19, "rev-vdW-DF2": 0.25}, {"member": "Ru_Pt in PtS₂", "note": "HSE06's gap is 2.69 eV.", "HSE06": 0.08, "screened hybrid": 0.19, "r²SCAN+rVV10": 0.24, "rev-vdW-DF2": 0.24}, {"member": "Ru_Sn in SnS₂", "note": "HSE06's gap is 2.52 eV.", "HSE06": -0.07, "screened hybrid": -0.02, "r²SCAN+rVV10": 0.01, "rev-vdW-DF2": 0.01}, {"member": "Ru_Pd in PdSe₂", "note": "HSE06's gap is 2.21 eV.", "HSE06": 0.58, "screened hybrid": 0.48, "r²SCAN+rVV10": 0.37, "rev-vdW-DF2": 0.26}, {"member": "Ru_Mo in MoSSe", "note": "HSE06's gap is 2.10 eV.", "HSE06": 0.89, "screened hybrid": 0.93, "r²SCAN+rVV10": 0.87, "rev-vdW-DF2": 0.88}, {"member": "Ru_W in WSSe", "note": "HSE06's gap is 2.24 eV.", "HSE06": 0.89, "screened hybrid": 0.9, "r²SCAN+rVV10": 0.87, "rev-vdW-DF2": 0.86}, {"member": "Ru_W in WTe₂", "note": "HSE06's gap is 1.53 eV.", "HSE06": 0.48, "screened hybrid": 0.52, "r²SCAN+rVV10": 0.51, "rev-vdW-DF2": 0.55}, {"member": "Ru_Pd in PdS₂", "note": "HSE06's gap is 2.19 eV.", "HSE06": 0.77, "screened hybrid": 0.7, "r²SCAN+rVV10": 0.56, "rev-vdW-DF2": 0.42}], "agreement": {"margin": 0.1, "all methods": {"on_each_member's_sign": {"agree": 13, "disagree": 0, "too_close_to_tell": 6}, "on_each_pair's_order": {"agree": 127, "disagree": 4, "too_close_to_tell": 40}}, "screened hybrid against HSE06": {"on_each_member's_sign": {"agree": 15, "disagree": 0, "too_close_to_tell": 4}, "on_each_pair's_order": {"agree": 148, "disagree": 0, "too_close_to_tell": 23}, "mean_difference": 0.0442, "mean_absolute_difference_as_percent_of_the_mean_size": 11.8, "mean_absolute_difference_in_changes_between_members_as_percent_of_their_mean_size": 14.5}, "r²SCAN+rVV10 against HSE06": {"on_each_member's_sign": {"agree": 15, "disagree": 0, "too_close_to_tell": 4}, "on_each_pair's_order": {"agree": 138, "disagree": 1, "too_close_to_tell": 32}, "mean_difference": 0.0111, "mean_absolute_difference_as_percent_of_the_mean_size": 16.6, "mean_absolute_difference_in_changes_between_members_as_percent_of_their_mean_size": 23.2}, "rev-vdW-DF2 against HSE06": {"on_each_member's_sign": {"agree": 13, "disagree": 0, "too_close_to_tell": 6}, "on_each_pair's_order": {"agree": 132, "disagree": 4, "too_close_to_tell": 35}, "mean_difference": 0.0289, "mean_absolute_difference_as_percent_of_the_mean_size": 24.7, "mean_absolute_difference_in_changes_between_members_as_percent_of_their_mean_size": 35.1}}}]}